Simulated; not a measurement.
{"formula": "Li2AgZnF8", "space_group": "Cmmm", "property": "plasma frequency and Fermi velocity", "method": {"name": "r²SCAN", "program": "The DFT code and BoltzTraP2 26.3.1", "known_error": "In our tests on 28 metals, its plasma frequencies missed the measured ones by 13% in the median and were mostly too high, most of all in the magnets Fe and FeSn, at 1.7 and 2.6 times the measured."}, "notes": ["BoltzTraP2 interpolated the bands from 1145 irreducible k-points. The sums over the Fermi surface are at 300 K, without spin–orbit coupling. The plasma frequency is Drude's, unscreened. All electrons are taken to have one mean free path λ, which isn't calculated. Correlations that make electrons heavier are left out.", "These are the figures of the magnetic order that is given, and can change much with that order.", "The remaining notes are on the crystal's structure and ground state.", "Without a U, r²SCAN can turn an insulating oxide or halide with moments into a metal.", "r²SCAN can give a metal moments that are too large, or that the real one lacks, and can choose the wrong order."], "caution": "Some of these results are doubtful; see the notes after them.", "values": {"plasma_frequency_eV": 1.47, "rms_fermi_velocity_1e5_m_per_s": 1.75, "resistivity_times_mean_free_path_1e-16_ohm_m2": 43.1, "lowest_plasma_frequency_eV": 0.13, "highest_plasma_frequency_eV": 2.54, "resistivity_times_mean_free_path_along_best_axis_1e-16_ohm_m2": 14.5, "resistivity_times_mean_free_path_along_worst_axis_1e-16_ohm_m2": null, "spin_polarisation_of_current_percent": 24}, "structure": {"cell": {"a": 6.315, "b": 6.639, "c": 6.375}, "sites": [["Li", "4k", 0, 0, 0.2721], ["Ag", "2b", 0.5, 0, 0], ["Zn", "2c", 0.5, 0, 0.5], ["F", "4g", 0.1938, 0, 0], ["F", "4h", 0.2014, 0, 0.5], ["F", "8n", 0, 0.3031, 0.2477]], "relaxed_in": "r²SCAN", "starting_structure": "a calculated one from the Alexandria database"}, "ground_state": {"method": "r²SCAN", "program": "dft", "energy_above_hull_meV_per_atom": 28, "magnetic_order": "ferromagnetic", "kind_of_order_is_decided_in_this_method": false}, "notes_on_the_results": {"notes": ["The plasma frequency is 2.54 eV along a, 0.14 along c and 0.13 along b, with a root mean square of 1.47.", "The resistivity times λ is 14.5 × 10⁻¹⁶ Ω m² along a, 3100 along c and 3500 along b, with a harmonic mean of 43.1. A product of over 999 isn't given as a value, since it is only rough, and the k-mesh's noise can make it far too low.", "The mean plasma frequency is 1.16 eV for the majority spin and 0.91 eV for the minority spin, which add in squares. In these sums the two spins have 0.12 and 0.19 states per eV and atom, with root-mean-square velocities of 2.22 and 1.37 × 10⁵ m/s. With one relaxation time, the current's spin polarisation is 24%, in favour of the majority spin.", "A plasma frequency under 0.2 eV may be mostly the k-mesh's noise.", "Its free electrons move almost only along one direction. Such a metal often opens a gap by a Peierls distortion, which needs a larger cell or less symmetry than the relaxation allows.", "The remaining notes are on the crystal's structure and ground state.", "The crystal's relaxation began in space group C2/m with 12 atoms in the primitive cell, and ended within 0.03 Å of the higher symmetry of space group Cmmm.", "The magnetic order is undecided, since the lowest states are too close to rank with confidence."]}, "run_times": {"this_property": ["r²SCAN single point with band energies, 6 runs (12 atoms, 768 k-points, spin-polarised): from 15 s (bands at 424 k-points) to 66 s (bands at 320 k-points) on 16 vCPUs, summing to 4.2 min.", "BoltzTraP2, band interpolation and Boltzmann transport, 3 runs (12 atoms, 4 bands): from 2 s (164 irreducible k-points) to 5 s (1,145 irreducible k-points) on 4 vCPUs (Intel Xeon), summing to 10 s.", "Together these used 68 vCPU-minutes."]}}